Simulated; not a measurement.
{"formula": "LaSiBO5", "space_group": "P3_1", "property": "large polarons", "method": {"name": "r²SCAN, by Fröhlich's model and Feynman's solution of it, from the band masses, the Born charges and the vibrations at Γ", "program": "dft", "known_error": "In our tests on six simple semiconductors and halides, the electrons' coupling lay within 20% of the value that follows from measurements in five (listed by Devreese, arXiv:cond-mat/0004497) and was half of it in CuCl (whose measured phonon we took from memory), and holes, edges of d or f bands and compounds of Pb, Bi or Po weren't tested."}, "notes": ["Masses are in electron masses, at the polar phonons' energy from each band edge, and α is the Fröhlich coupling. The model leaves out short-range forces, which can trap a carrier whatever its α.", "Here k is in the reciprocal vectors of the cell that is given.", "The remaining notes are on the crystal's structure and ground state.", "The gap in r²SCAN is typically 20 to 30% too narrow, by our tests."], "caution": "Some of these results are doubtful; see the notes after them.", "values": {"electron_frohlich_coupling": null, "electron_polaron_binding_meV": null, "electron_polaron_mass_m_e": null, "hole_frohlich_coupling": null, "hole_polaron_binding_meV": null, "hole_polaron_mass_m_e": null, "mean_longitudinal_polar_phonon_meV": 64}, "structure": {"cell": {"a": 6.89, "c": 6.738}, "sites": [["La", "3a", -0.0008, 0.4093, 0], ["Si", "3a", -0.002, 0.4135, 0.5016], ["B", "3a", 0.1011, 0.1133, 0.3123], ["O", "3a", -0.0513, 0.9476, 0.4518], ["O", "3a", 0.1348, 0.6068, 0.6611], ["O", "3a", 0.1532, 0.3465, 0.361], ["O", "3a", 0.3324, 0.1414, 0.3137], ["O", "3a", 0.5458, 0.3987, 0.6716]], "relaxed_in": "r²SCAN", "starting_structure": "a measured one from the Crystallography Open Database"}, "ground_state": {"method": "r²SCAN", "program": "dft", "energy_above_hull_meV_per_atom": 0, "magnetic_order": "none"}, "notes_on_the_results": {"notes": ["ε∞ is 3.27 and ε₀ is 10.9, and 1/ε∞ − 1/ε₀, as a mean over directions, is 0.214. The longitudinal polar modes that screen most lie between 30 and 139 meV. One mean stands for them only roughly.", "Electrons, at a point near k = (0, 0, 0.3): the conductivity mass is 32, and α uses ⟨√m⟩² = 36. Summed over the polar modes, α is 19.87, and with a mean phonon of 65 meV the length √(ħ/2mω) is 1.3 Å. The polaron is bound by 2890 meV, and its mass is 130000. The polaron's binding and mass are unsure, since so strongly coupled a carrier may well trap itself and hop, which a large polaron's model doesn't describe. None of these numbers for the electrons counts as a value, since in r²SCAN another valley at L, or a flat stretch of the band, lies within 0.05 eV of their edge, and the model leaves that out.", "Holes, at Γ: the conductivity mass is 1.9, and α uses ⟨√m⟩² = 5.6. Summed over the polar modes, α is 7.73, and with a mean phonon of 65 meV the length √(ħ/2mω) is 3.2 Å. The polaron is bound by 603 meV, and its mass is 1200. With the band's anisotropy, the coupling is taken to add to the polaron's mass as α = 14.36 would in a round band. By direction and band, the masses run from about 0.68 to 70 or more, so one mass stands for them only roughly. The polaron's binding and mass are unsure, since so strongly coupled a carrier may well trap itself and hop, which a large polaron's model doesn't describe. None of these numbers for the holes counts as a value, since in r²SCAN another valley at a point near k = (0.33, 0.33, 0.01), or a flat stretch of the band, lies within 0.05 eV of their edge, and the model leaves that out.", "The remaining notes are on the crystal's structure and ground state.", "The crystal's relaxation moved far from the starting structure."]}, "run_times": {"this_property": ["r²SCAN DFPT Γ-point phonons, permittivity and Born charges with their ground state (24 atoms, 4×4×4 k-mesh, further k-points of its own for the field's response): 64 s on 16 vCPUs (AMD EPYC).", "r²SCAN single point with band energies, 4 runs (24 atoms, 4×4×4 k-mesh): from 12 s (bands at 36 k-points) to 31 s (bands at 133 k-points) on 16 vCPUs (AMD EPYC), summing to 80 s.", "r²SCAN single point with band energies, 2 runs (24 atoms, 4×4×4 k-mesh, bands at 7 k-points): 17 s each on 4 vCPUs (AMD EPYC).", "Together these used 41 vCPU-minutes."]}}